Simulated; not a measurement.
{"material": "Hf₃Ge₂ on CdS(0001)", "family": "metallic compounds on III–V and II–VI semiconductors", "design": {"semiconductor": "CdS", "face": "(0001)", "contact": "Hf3Ge2"}, "name": "Hf₃Ge₂ on CdS(0001)", "semiconductor": "CdS", "semiconductor_face": "(0001)", "contact": "Hf3Ge2", "contact_structure": "U₃Si₂ type", "contact_space_group": "P4/mbm", "spin": "none, so any magnetic order is left out", "terminating_element": null, "segregated_element": null, "method": "Periodic cells of alternating semiconductor and contact, each with two interfaces and its own orientation of the contact, which takes the strain. The learned potential PET-MAD chose each cell's endings and arrangement. Our DFT code then relaxed all but the semiconductor's middle in r²SCAN (PAW, 480 eV). A barrier joins r²SCAN's Fermi level to the bulk's HSE06 band edges through the electrostatic potential in that middle, with spin–orbit coupling in the valence edge. It is the named face's, and the interface energy is the mean of that face's and the opposite one's. The interface energy is against the bulk semiconductor and the strained contact, whose strain energy is the learned potential's, at the chemical potentials given, which are in the middle of any range that is left free, and against the pure element for any added atoms. That with no reservoir has each cell at the potentials that favour it least, of those that the two crystals allow. A relaxation has settled once its forces are under 0.12 eV/Å and the next step promises under 0.03 eV, or once they are under 0.35 eV/Å and two steps have gained under 0.03 eV.", "check_against_measurements": {"summary": "This method failed its comparison with measurements on such contacts. Against 47 published barriers of cleanly laid contacts on III–V crystals, nearly all pure metals and two on an antimony-covered face, it was 0.30 eV off (root mean square), and 0.19 eV too low on average. The difference between two contacts on one crystal was 0.22 eV off, which is worse than the 0.17 eV of predicting none, though the difference between two semiconductors under one metal did beat that. These compounds, the ordered alloys and interface energies are unchecked. So these values are this method's, and aren't known to be a real contact's.", "properties": {}}, "notes": ["on this polar face the barrier is rough, as the potential's slope in the semiconductor's middle is followed in a straight line to the face", "every interface is clean and at 0 K; the search lets the outer 3 to 4 Å of each crystal mix, which for a reactive metal can take up most or all of the contact, as that may be only 11 Å thick", "the search is short and can miss the lowest arrangement, and the barriers have no image lowering or band bending", "the k-mesh is shifted to leave out the zone's centre, so states at a band's very edge aren't sampled; a negative barrier means that the Fermi level lies in the band, and its size is rough", "VASP supplied the band edges' small steps from the k-mesh to the true extrema, and the spin–orbit shift", "the search could add or remove outer atoms, so the element that meets the contact needn't be the one that usually ends this face", "the comparison with measurements above has no II–VI crystal; in a separate one, electron barriers on ZnS, ZnTe and CdTe were nearly 0.4 eV too low"], "caution": "Some of these results are doubtful; see the notes after them.", "electron_barrier_eV": -0.24, "hole_barrier_eV": 2.4, "hse06_band_gap_eV": 2.16, "interface_energy_J_per_m2": -0.26, "interface_energy_with_no_reservoir_J_per_m2": 0.71, "values_are": "means over the cells", "cells_without_a_result": 0, "barrier_standard_error_eV": 0.09, "barrier_standard_error_is": "from these cells' scatter", "chemical_potentials_against_the_elements_eV": {"Cd": -0.81, "S": -0.81, "Hf": -0.63, "Ge": -0.95}, "cells": [{"contact_face": "(101)", "contact_strains_percent": [4.0, 1.5], "area_angstrom2": 60.2, "formula": "Cd28Ge16Hf27S35", "electron_barrier_eV": -0.36, "hole_barrier_eV": 2.53, "interface_energy_J_per_m2": -0.53, "rough_electron_barrier_at_the_opposite_face_eV": 0.69, "k_mesh": [4, 4, 1], "largest_force_eV_per_angstrom": 0.061, "relaxation_settled": true, "thickest_mixed_layer_angstrom": 0.7, "contact_atoms": 43, "contact_atoms_over_3.6_angstrom_from_the_semiconductors": 24, "structure_from_the_learned_potential": {"lattice_angstrom": [[0.0, 7.223, 0.0], [-8.341, 0.0, 0.0], [-2.343, -2.004, 40.076]], "species": ["Ge", "Hf", "Ge", "Hf", "Hf", "Ge", "Hf", "S", "Ge", "S", "Hf", "Hf", "S", "S", "S", "S", "Cd", "Cd", "Cd", "Cd", "S", "S", "S", "S", "Cd", "Cd", "Cd", "Cd", "S", "S", "S", "S", "Cd", "Cd", "Cd", "Cd", "S", "S", "S", "S", "Cd", "Cd", "Cd", "Cd", "S", "S", "S", "S", "Cd", "Cd", "Cd", "Cd", "S", "S", "S", "S", "Cd", "Cd", "Cd", "Cd", "S", "S", "S", "Cd", "S", "Cd", "Cd", "Cd", "S", "S", "S", "S", "Hf", "Hf", "S", "Hf", "Ge", "Hf", "Hf", "Ge", "Hf", "Ge", "Hf", "Ge", "Hf", "Hf", "Ge", "Hf", "Ge", "Hf", "Hf", "Ge", "Hf", "Ge", "Hf", "Hf", "Ge", "Hf", "Ge", "Hf", "Hf", "Ge", "Hf", "Ge", "Hf", "Hf"], "cartesian_positions_angstrom": [[-6.725, 0.228, -17.213], [-5.704, 4.746, -17.05], [-4.966, 2.059, -16.494], [-0.581, 5.867, -16.244], [-7.825, 2.438, -15.637], [-3.4, 5.644, -15.587], [-2.511, 1.145, -15.338], [-6.81, 4.898, -14.823], [-1.775, 3.758, -14.74], [-0.416, 0.29, -14.293], [-5.962, 0.075, -14.276], [-4.6, 3.442, -14.126], [-6.755, 2.32, -13.312], [-3.808, 1.061, -13.258], [-6.397, 6.615, -11.924], [-4.095, 4.212, -11.892], [-1.521, 4.206, -11.66], [-0.582, 6.82, -11.35], [-6.864, 4.148, -11.32], [-3.667, 6.674, -11.203], [-2.053, 3.6, -9.013], [-6.311, 3.625, -8.898], [-4.122, 7.225, -8.804], [-0.035, 0.029, -8.848], [-4.14, 2.475, -8.106], [-6.274, 6.053, -8.063], [-0.049, 2.431, -8.031], [-2.043, 5.935, -8.012], [-6.256, 6.019, -5.5], [-8.341, 2.408, -5.5], [-2.085, 6.019, -5.5], [-4.17, 2.408, -5.5], [-4.17, 7.223, -4.666], [-6.256, 3.612, -4.666], [0.0, 0.0, -4.666], [-2.085, 3.612, -4.666], [-4.17, 7.223, -2.112], [-6.256, 3.612, -2.112], [0.0, 0.0, -2.112], [-2.085, 3.612, -2.112], [-6.256, 6.019, -1.277], [-8.341, 2.408, -1.277], [-2.085, 6.019, -1.277], [-4.17, 2.408, -1.277], [-6.256, 6.019, 1.277], [-8.341, 2.408, 1.277], [-2.085, 6.019, 1.277], [-4.17, 2.408, 1.277], [-4.17, 7.223, 2.112], [-6.256, 3.612, 2.112], [0.0, 0.0, 2.112], [-2.085, 3.612, 2.112], [-4.17, 7.223, 4.666], [-6.256, 3.612, 4.666], [0.0, 0.0, 4.666], [-2.085, 3.612, 4.666], [-6.256, 6.019, 5.5], [-8.341, 2.408, 5.5], [-2.085, 6.019, 5.5], [-4.17, 2.408, 5.5], [-2.043, 5.927, 8.027], [-0.026, 2.492, 8.061], [-4.235, 2.424, 8.173], [0.017, 0.042, 8.499], [-6.194, 6.01, 8.056], [-4.075, 0.003, 8.801], [-6.311, 3.646, 9.006], [-2.142, 3.572, 9.031], [0.026, 7.166, 11.088], [-3.807, 5.904, 11.049], [-7.164, 4.116, 11.573], [-1.824, 2.915, 11.563], [-6.085, 6.388, 12.02], [-1.023, 5.217, 12.483], [-5.426, 1.618, 12.591], [0.041, 1.604, 13.005], [-3.995, 5.279, 13.4], [-3.13, 2.701, 13.686], [-6.2, 3.805, 14.018], [-2.092, 7.352, 13.988], [-4.956, 7.521, 14.756], [-0.609, 3.738, 14.757], [-8.035, 6.356, 15.178], [-7.186, 1.749, 15.617], [-2.692, 5.217, 15.785], [-1.644, 1.524, 16.277], [-5.628, 5.32, 16.341], [-4.711, 2.723, 16.774], [-3.811, 7.316, 17.271], [-7.825, 3.934, 17.318], [-6.663, 7.515, 17.857], [-2.307, 3.699, 18.011], [-1.414, 6.343, 18.436], [-0.504, 1.766, 18.813], [-4.503, 5.127, 18.932], [-3.343, 1.539, 19.503], [-7.337, 5.361, 19.588], [-6.449, 2.718, 20.022], [-5.543, 7.29, 20.408], [-1.193, 3.958, 20.566], [-0.066, 7.52, 21.055], [-4.007, 3.694, 21.217], [-3.159, 6.339, 21.639], [-2.226, 1.748, 22.045], [-6.202, 5.11, 22.158], [-5.087, 1.524, 22.668]]}, "structure_relaxed_in_r2scan": {"lattice_angstrom": [[0.0, 7.223, 0.0], [-8.341, 0.0, 0.0], [-2.357, -2.004, 40.062]], "species": ["Ge", "Hf", "Ge", "Hf", "Hf", "Ge", "Hf", "S", "Ge", "S", "Hf", "Hf", "S", "S", "S", "S", "Cd", "Cd", "Cd", "Cd", "S", "S", "S", "S", "Cd", "Cd", "Cd", "Cd", "S", "S", "S", "S", "Cd", "Cd", "Cd", "Cd", "S", "S", "S", "S", "Cd", "Cd", "Cd", "Cd", "S", "S", "S", "S", "Cd", "Cd", "Cd", "Cd", "S", "S", "S", "S", "Cd", "Cd", "Cd", "Cd", "S", "S", "S", "Cd", "S", "Cd", "Cd", "Cd", "S", "S", "S", "S", "Hf", "Hf", "S", "Hf", "Ge", "Hf", "Hf", "Ge", "Hf", "Ge", "Hf", "Ge", "Hf", "Hf", "Ge", "Hf", "Ge", "Hf", "Hf", "Ge", "Hf", "Ge", "Hf", "Hf", "Ge", "Hf", "Ge", "Hf", "Hf", "Ge", "Hf", "Ge", "Hf", "Hf"], "cartesian_positions_angstrom": [[-6.744, 0.235, -17.204], [-5.698, 4.746, -17.083], [-4.949, 2.061, -16.436], [-0.564, 5.902, -16.215], [-7.827, 2.433, -15.615], [-3.478, 5.678, -15.548], [-2.501, 1.168, -15.274], [-6.792, 4.874, -14.848], [-1.789, 3.776, -14.755], [-0.403, 0.276, -14.274], [-5.864, 0.056, -14.383], [-4.61, 3.504, -14.112], [-6.749, 2.296, -13.285], [-3.793, 1.084, -13.21], [-6.403, 6.576, -11.954], [-4.085, 4.123, -11.798], [-1.556, 4.273, -11.931], [-0.526, 6.762, -11.342], [-6.702, 4.106, -11.326], [-3.859, 6.643, -11.196], [-2.033, 3.616, -9.046], [-6.324, 3.629, -8.867], [-4.114, 7.23, -8.778], [-0.052, 0.042, -8.847], [-4.109, 2.502, -8.134], [-6.282, 6.07, -8.073], [-0.079, 2.444, -8.03], [-2.04, 5.92, -8.02], [-6.256, 6.019, -5.5], [-8.341, 2.408, -5.5], [-2.085, 6.019, -5.5], [-4.17, 2.408, -5.5], [-4.17, 7.223, -4.666], [-6.256, 3.612, -4.666], [0.0, 0.0, -4.666], [-2.085, 3.612, -4.666], [-4.17, 7.223, -2.112], [-6.256, 3.612, -2.112], [0.0, 0.0, -2.112], [-2.085, 3.612, -2.112], [-6.256, 6.019, -1.277], [-8.341, 2.408, -1.277], [-2.085, 6.019, -1.277], [-4.17, 2.408, -1.277], [-6.256, 6.019, 1.277], [-8.341, 2.408, 1.277], [-2.085, 6.019, 1.277], [-4.17, 2.408, 1.277], [-4.17, 7.223, 2.112], [-6.256, 3.612, 2.112], [0.0, 0.0, 2.112], [-2.085, 3.612, 2.112], [-4.17, 7.223, 4.666], [-6.256, 3.612, 4.666], [0.0, 0.0, 4.666], [-2.085, 3.612, 4.666], [-6.256, 6.019, 5.5], [-8.341, 2.408, 5.5], [-2.085, 6.019, 5.5], [-4.17, 2.408, 5.5], [-2.032, 5.948, 8.014], [-0.049, 2.504, 8.051], [-4.243, 2.43, 8.164], [0.038, 0.051, 8.544], [-6.171, 6.022, 8.045], [-4.055, 0.02, 8.861], [-6.327, 3.653, 9.022], [-2.166, 3.601, 9.075], [0.059, 7.174, 11.108], [-3.74, 5.891, 11.061], [-7.113, 4.159, 11.52], [-1.803, 2.928, 11.583], [-6.049, 6.382, 12.018], [-0.984, 5.203, 12.484], [-5.405, 1.655, 12.58], [0.001, 1.576, 13.035], [-3.989, 5.293, 13.416], [-3.184, 2.686, 13.695], [-6.209, 3.806, 14.013], [-2.075, 7.333, 14.006], [-4.975, 7.555, 14.73], [-0.604, 3.741, 14.757], [-8.042, 6.347, 15.197], [-7.189, 1.753, 15.625], [-2.686, 5.193, 15.796], [-1.678, 1.533, 16.275], [-5.633, 5.354, 16.332], [-4.694, 2.728, 16.726], [-3.836, 7.306, 17.261], [-7.807, 3.942, 17.319], [-6.676, 7.53, 17.864], [-2.305, 3.696, 18.021], [-1.413, 6.348, 18.427], [-0.515, 1.775, 18.814], [-4.504, 5.124, 18.944], [-3.372, 1.538, 19.496], [-7.331, 5.37, 19.59], [-6.475, 2.729, 20.067], [-5.559, 7.289, 20.423], [-1.189, 3.961, 20.583], [-0.074, 7.518, 21.069], [-4.017, 3.705, 21.243], [-3.162, 6.346, 21.638], [-2.243, 1.748, 22.042], [-6.224, 5.119, 22.195], [-5.135, 1.532, 22.676]]}}, {"contact_face": "(110)", "contact_strains_percent": [3.6, -2.4], "area_angstrom2": 75.3, "formula": "Cd34Ge24Hf40S43", "electron_barrier_eV": -0.06, "hole_barrier_eV": 2.22, "interface_energy_J_per_m2": -0.2, "rough_electron_barrier_at_the_opposite_face_eV": 0.54, "depth_of_the_deepest_atom_whose_bonding_differs_from_the_bulks_angstrom": 3.4, "k_mesh": [4, 4, 1], "largest_force_eV_per_angstrom": 0.119, "relaxation_settled": true, "thickest_mixed_layer_angstrom": 0.0, "contact_atoms": 64, "contact_atoms_over_3.6_angstrom_from_the_semiconductors": 48, "structure_from_the_learned_potential": {"lattice_angstrom": [[0.0, 7.223, 0.0], [-10.426, -3.612, 0.0], [4.326, 3.448, 41.507]], "species": ["Hf", "Hf", "Hf", "Hf", "Ge", "Ge", "Ge", "Ge", "Ge", "Ge", "Hf", "Hf", "Hf", "Hf", "Hf", "Hf", "S", "S", "S", "S", "S", "S", "Cd", "Cd", "Cd", "Cd", "S", "S", "S", "S", "S", "Cd", "Cd", "Cd", "Cd", "Cd", "S", "S", "S", "S", "S", "Cd", "Cd", "Cd", "Cd", "Cd", "S", "S", "S", "S", "S", "Cd", "Cd", "Cd", "Cd", "Cd", "S", "S", "S", "S", "S", "Cd", "Cd", "Cd", "Cd", "Cd", "S", "S", "S", "S", "S", "Cd", "Cd", "Cd", "Cd", "Cd", "S", "S", "S", "S", "S", "Cd", "Cd", "Cd", "Cd", "Cd", "S", "S", "S", "S", "S", "S", "S", "Hf", "Hf", "Hf", "Hf", "Hf", "Hf", "Ge", "Ge", "Ge", "Ge", "Ge", "Ge", "Hf", "Hf", "Hf", "Hf", "Ge", "Ge", "Hf", "Hf", "Hf", "Hf", "Hf", "Hf", "Hf", "Hf", "Ge", "Ge", "Ge", "Ge", "Ge", "Ge", "Hf", "Hf", "Hf", "Hf", "Ge", "Ge", "Hf", "Hf", "Hf", "Hf", "Hf", "Hf", "Hf", "Hf", "Ge", "Ge"], "cartesian_positions_angstrom": [[-2.043, 0.378, -16.399], [-2.039, 4.03, -16.391], [-5.52, 4.012, -16.364], [-5.522, 0.399, -16.361], [-7.587, 2.21, -16.244], [-10.417, -1.404, -16.228], [-7.567, -1.402, -16.205], [-10.344, 2.215, -16.222], [-3.777, 2.198, -15.08], [-3.748, 5.817, -15.097], [-8.986, 0.356, -14.568], [-8.974, 4.078, -14.547], [-1.381, 2.194, -13.862], [-1.205, 5.808, -13.778], [-6.142, 2.201, -13.711], [-6.129, -1.43, -13.667], [-8.445, 2.225, -12.889], [-0.284, 0.512, -12.563], [-0.27, 3.88, -12.501], [-3.23, 5.752, -12.452], [-5.723, 3.956, -12.088], [-5.896, 0.403, -12.039], [-8.324, -0.698, -11.539], [-3.367, 0.8, -11.291], [-2.937, 3.445, -11.316], [-8.177, 3.832, -10.684], [-10.33, 3.596, -9.048], [-8.371, -0.096, -9.024], [-4.081, 0.033, -8.893], [-2.137, 3.65, -8.878], [-6.404, 3.58, -8.776], [-6.219, -1.196, -8.088], [-0.046, 2.334, -8.08], [-1.998, 6.055, -8.059], [-4.236, 2.424, -8.031], [-8.45, 2.235, -7.964], [-10.426, -1.204, -5.5], [-6.256, -1.204, -5.5], [-8.341, 2.408, -5.5], [-2.085, 6.019, -5.5], [-4.17, 2.408, -5.5], [-8.341, 0.0, -4.666], [-4.17, 0.0, -4.666], [-6.256, 3.612, -4.666], [0.0, 0.0, -4.666], [-2.085, 3.612, -4.666], [-8.341, 0.0, -2.112], [-4.17, 0.0, -2.112], [-6.256, 3.612, -2.112], [0.0, 0.0, -2.112], [-2.085, 3.612, -2.112], [-10.426, -1.204, -1.277], [-6.256, -1.204, -1.277], [-8.341, 2.408, -1.277], [-2.085, 6.019, -1.277], [-4.17, 2.408, -1.277], [-10.426, -1.204, 1.277], [-6.256, -1.204, 1.277], [-8.341, 2.408, 1.277], [-2.085, 6.019, 1.277], [-4.17, 2.408, 1.277], [-8.341, 0.0, 2.112], [-4.17, 0.0, 2.112], [-6.256, 3.612, 2.112], [0.0, 0.0, 2.112], [-2.085, 3.612, 2.112], [-8.341, 0.0, 4.666], [-4.17, 0.0, 4.666], [-6.256, 3.612, 4.666], [0.0, 0.0, 4.666], [-2.085, 3.612, 4.666], [-10.426, -1.204, 5.5], [-6.256, -1.204, 5.5], [-8.341, 2.408, 5.5], [-2.085, 6.019, 5.5], [-4.17, 2.408, 5.5], [-10.429, -1.251, 8.03], [-2.09, 6.038, 8.074], [-6.227, -1.179, 8.078], [-8.37, 2.474, 8.077], [-4.163, 2.399, 8.09], [-8.354, 0.029, 8.676], [-2.055, 3.635, 8.783], [-6.236, 3.618, 8.803], [-4.164, 0.011, 8.949], [-0.043, 0.0, 9.027], [-0.539, 3.845, 11.265], [-8.853, 0.222, 11.29], [-6.502, 3.845, 11.442], [-6.152, 0.251, 11.439], [-3.186, 0.227, 11.448], [-3.263, 3.856, 11.442], [-0.04, 0.208, 11.542], [-1.78, 1.99, 12.561], [-1.777, 5.694, 12.569], [-7.496, 1.959, 12.722], [-7.484, -1.484, 12.724], [-4.734, 3.848, 13.449], [-4.692, 0.241, 13.488], [-9.876, -1.602, 14.048], [-9.877, 2.071, 14.058], [-3.241, 2.059, 15.031], [-3.244, 5.639, 15.032], [-6.085, 2.043, 15.117], [-6.082, -1.567, 15.119], [-1.18, 3.847, 15.301], [-8.148, 3.847, 15.332], [-1.208, 0.235, 15.331], [-8.135, 0.233, 15.336], [-9.886, -1.561, 16.594], [-9.886, 2.031, 16.597], [-4.646, 0.236, 16.776], [-4.656, 3.848, 16.77], [-7.237, 2.041, 17.711], [-7.239, -1.575, 17.713], [-2.098, 2.052, 17.69], [-2.1, 5.638, 17.688], [-9.882, -3.374, 18.58], [-9.879, 0.235, 18.59], [-4.662, 2.045, 18.84], [-4.662, -1.569, 18.841], [-0.879, 2.043, 20.206], [-0.88, 5.657, 20.202], [-8.457, 2.045, 20.206], [-8.46, -1.568, 20.214], [-6.376, 0.235, 20.208], [-6.376, 3.85, 20.208], [-2.954, 0.235, 20.206], [-2.954, 3.846, 20.207], [-4.665, 2.044, 21.553], [-4.66, -1.569, 21.562], [-9.885, 0.244, 21.838], [-9.885, -3.381, 21.836], [-2.082, 5.651, 22.713], [-2.092, 2.038, 22.72], [-7.247, 2.041, 22.701], [-7.239, -1.572, 22.715], [-4.648, 0.25, 23.608], [-4.649, 3.84, 23.614], [-9.881, 2.045, 23.852], [-9.893, -1.568, 23.816]]}, "structure_relaxed_in_r2scan": {"lattice_angstrom": [[0.0, 7.223, 0.0], [-10.426, -3.612, 0.0], [4.305, 3.46, 41.558]], "species": ["Hf", "Hf", "Hf", "Hf", "Ge", "Ge", "Ge", "Ge", "Ge", "Ge", "Hf", "Hf", "Hf", "Hf", "Hf", "Hf", "S", "S", "S", "S", "S", "S", "Cd", "Cd", "Cd", "Cd", "S", "S", "S", "S", "S", "Cd", "Cd", "Cd", "Cd", "Cd", "S", "S", "S", "S", "S", "Cd", "Cd", "Cd", "Cd", "Cd", "S", "S", "S", "S", "S", "Cd", "Cd", "Cd", "Cd", "Cd", "S", "S", "S", "S", "S", "Cd", "Cd", "Cd", "Cd", "Cd", "S", "S", "S", "S", "S", "Cd", "Cd", "Cd", "Cd", "Cd", "S", "S", "S", "S", "S", "Cd", "Cd", "Cd", "Cd", "Cd", "S", "S", "S", "S", "S", "S", "S", "Hf", "Hf", "Hf", "Hf", "Hf", "Hf", "Ge", "Ge", "Ge", "Ge", "Ge", "Ge", "Hf", "Hf", "Hf", "Hf", "Ge", "Ge", "Hf", "Hf", "Hf", "Hf", "Hf", "Hf", "Hf", "Hf", "Ge", "Ge", "Ge", "Ge", "Ge", "Ge", "Hf", "Hf", "Hf", "Hf", "Ge", "Ge", "Hf", "Hf", "Hf", "Hf", "Hf", "Hf", "Hf", "Hf", "Ge", "Ge"], "cartesian_positions_angstrom": [[-2.029, 0.377, -16.444], [-2.02, 4.004, -16.437], [-5.513, 3.99, -16.396], [-5.507, 0.39, -16.392], [-7.57, 2.185, -16.274], [-10.396, -1.425, -16.261], [-7.558, -1.418, -16.215], [-10.334, 2.197, -16.272], [-3.732, 2.194, -15.066], [-3.772, 5.807, -15.168], [-9.016, 0.368, -14.585], [-8.989, 4.025, -14.559], [-1.349, 2.179, -13.872], [-1.302, 5.796, -13.84], [-6.109, 2.153, -13.708], [-6.128, -1.458, -13.659], [-8.369, 2.185, -12.892], [-0.289, 0.436, -12.595], [-0.282, 3.921, -12.523], [-3.286, 5.735, -12.442], [-5.711, 3.921, -12.119], [-5.877, 0.374, -12.043], [-8.336, -0.641, -11.512], [-3.32, 0.804, -11.297], [-2.858, 3.46, -11.293], [-8.215, 3.883, -10.789], [-10.336, 3.607, -9.041], [-8.376, -0.045, -8.974], [-4.101, 0.043, -8.875], [-2.135, 3.657, -8.825], [-6.41, 3.6, -8.823], [-6.235, -1.19, -8.096], [-0.031, 2.345, -8.087], [-2.01, 6.077, -8.07], [-4.253, 2.436, -8.044], [-8.434, 2.292, -7.976], [-10.426, -1.204, -5.5], [-6.256, -1.204, -5.5], [-8.341, 2.408, -5.5], [-2.085, 6.019, -5.5], [-4.17, 2.408, -5.5], [-8.341, 0.0, -4.666], [-4.17, 0.0, -4.666], [-6.256, 3.612, -4.666], [0.0, 0.0, -4.666], [-2.085, 3.612, -4.666], [-8.341, 0.0, -2.112], [-4.17, 0.0, -2.112], [-6.256, 3.612, -2.112], [0.0, 0.0, -2.112], [-2.085, 3.612, -2.112], [-10.426, -1.204, -1.277], [-6.256, -1.204, -1.277], [-8.341, 2.408, -1.277], [-2.085, 6.019, -1.277], [-4.17, 2.408, -1.277], [-10.426, -1.204, 1.277], [-6.256, -1.204, 1.277], [-8.341, 2.408, 1.277], [-2.085, 6.019, 1.277], [-4.17, 2.408, 1.277], [-8.341, 0.0, 2.112], [-4.17, 0.0, 2.112], [-6.256, 3.612, 2.112], [0.0, 0.0, 2.112], [-2.085, 3.612, 2.112], [-8.341, 0.0, 4.666], [-4.17, 0.0, 4.666], [-6.256, 3.612, 4.666], [0.0, 0.0, 4.666], [-2.085, 3.612, 4.666], [-10.426, -1.204, 5.5], [-6.256, -1.204, 5.5], [-8.341, 2.408, 5.5], [-2.085, 6.019, 5.5], [-4.17, 2.408, 5.5], [-10.441, -1.235, 8.014], [-2.119, 6.038, 8.051], [-6.23, -1.176, 8.061], [-8.373, 2.477, 8.062], [-4.166, 2.406, 8.074], [-8.354, 0.028, 8.692], [-2.064, 3.646, 8.837], [-6.241, 3.626, 8.839], [-4.179, 0.028, 8.997], [-0.07, 0.004, 9.01], [-0.516, 3.844, 11.268], [-8.828, 0.227, 11.279], [-6.473, 3.851, 11.447], [-6.14, 0.252, 11.472], [-3.185, 0.221, 11.452], [-3.244, 3.848, 11.475], [-0.06, 0.211, 11.501], [-1.776, 1.983, 12.537], [-1.78, 5.694, 12.55], [-7.482, 1.973, 12.707], [-7.468, -1.49, 12.715], [-4.74, 3.846, 13.46], [-4.684, 0.238, 13.501], [-9.857, -1.585, 14.026], [-9.859, 2.062, 14.04], [-3.242, 2.051, 15.054], [-3.243, 5.633, 15.052], [-6.083, 2.044, 15.132], [-6.079, -1.566, 15.137], [-1.186, 3.843, 15.303], [-8.127, 3.85, 15.309], [-1.203, 0.234, 15.298], [-8.121, 0.234, 15.338], [-9.878, -1.574, 16.56], [-9.88, 2.04, 16.564], [-4.643, 0.238, 16.809], [-4.647, 3.848, 16.808], [-7.243, 2.05, 17.73], [-7.25, -1.561, 17.739], [-2.079, 2.043, 17.701], [-2.085, 5.634, 17.707], [-9.886, -3.379, 18.555], [-9.883, 0.233, 18.556], [-4.665, 2.04, 18.885], [-4.661, -1.57, 18.888], [-0.837, 2.039, 20.216], [-0.841, 5.648, 20.21], [-8.503, 2.041, 20.209], [-8.501, -1.568, 20.227], [-6.422, 0.238, 20.21], [-6.425, 3.85, 20.213], [-2.908, 0.233, 20.208], [-2.912, 3.842, 20.218], [-4.672, 2.038, 21.529], [-4.664, -1.57, 21.532], [-9.878, 0.243, 21.878], [-9.882, -3.387, 21.872], [-2.073, 5.645, 22.731], [-2.087, 2.035, 22.715], [-7.267, 2.05, 22.718], [-7.242, -1.57, 22.725], [-4.652, 0.251, 23.598], [-4.654, 3.829, 23.598], [-9.884, 2.043, 23.892], [-9.909, -1.576, 23.852]]}}, {"contact_face": "(100)", "contact_strains_percent": [2.5, -2.4], "area_angstrom2": 105.4, "formula": "Cd47Ge40Hf65S57", "electron_barrier_eV": -0.29, "hole_barrier_eV": 2.46, "interface_energy_J_per_m2": -0.04, "rough_electron_barrier_at_the_opposite_face_eV": 0.39, "depth_of_the_deepest_atom_whose_bonding_differs_from_the_bulks_angstrom": 3.8, "k_mesh": [4, 2, 1], "largest_force_eV_per_angstrom": 0.064, "relaxation_settled": true, "thickest_mixed_layer_angstrom": 0.3, "contact_atoms": 105, "contact_atoms_over_3.6_angstrom_from_the_semiconductors": 79, "structure_from_the_learned_potential": {"lattice_angstrom": [[0.0, 7.223, 0.0], [-14.596, -3.612, 0.0], [-4.069, -1.275, 44.13]], "species": ["Ge", "Ge", "Ge", "Ge", "Hf", "Hf", "Hf", "Hf", "Hf", "Hf", "Hf", "Hf", "Ge", "Ge", "Ge", "Ge", "Hf", "Hf", "Hf", "Hf", "Cd", "S", "S", "S", "S", "S", "S", "S", "Cd", "Cd", "Cd", "Cd", "S", "S", "S", "S", "S", "S", "S", "Cd", "Cd", "Cd", "Cd", "Cd", "Cd", "Cd", "S", "S", "S", "S", "S", "S", "S", "Cd", "Cd", "Cd", "Cd", "Cd", "Cd", "Cd", "S", "S", "S", "S", "S", "S", "S", "Cd", "Cd", "Cd", "Cd", "Cd", "Cd", "Cd", "S", "S", "S", "S", "S", "S", "S", "Cd", "Cd", "Cd", "Cd", "Cd", "Cd", "Cd", "S", "S", "S", "S", "S", "S", "S", "Cd", "Cd", "Cd", "Cd", "Cd", "Cd", "Cd", "S", "S", "S", "S", "S", "S", "Cd", "S", "Cd", "Cd", "Cd", "Cd", "Cd", "Cd", "S", "S", "S", "Hf", "S", "S", "S", "S", "S", "Hf", "Hf", "Hf", "Hf", "Ge", "Ge", "Ge", "Ge", "Hf", "Hf", "Hf", "Hf", "Hf", "Hf", "Hf", "Hf", "Ge", "Ge", "Ge", "Ge", "Hf", "Hf", "Hf", "Hf", "Ge", "Ge", "Ge", "Ge", "Hf", "Hf", "Hf", "Hf", "Hf", "Hf", "Hf", "Hf", "Ge", "Ge", "Ge", "Ge", "Hf", "Hf", "Hf", "Hf", "Ge", "Ge", "Ge", "Ge", "Hf", "Hf", "Hf", "Hf", "Hf", "Hf", "Hf", "Hf", "Ge", "Ge", "Ge", "Ge", "Hf", "Hf", "Hf", "Hf", "Ge", "Ge", "Ge", "Ge", "Hf", "Hf", "Hf", "Hf", "Hf", "Hf", "Hf", "Hf", "Ge", "Ge", "Ge", "Ge", "Hf", "Hf", "Hf", "Hf"], "cartesian_positions_angstrom": [[-7.712, 3.534, -16.076], [-7.705, -0.098, -16.068], [-0.356, -0.11, -16.102], [-0.353, 3.545, -16.109], [-5.544, 1.717, -16.043], [-12.795, -1.89, -16.001], [-12.732, 1.715, -15.999], [-5.48, 5.332, -16.032], [-2.006, 5.323, -14.945], [-1.95, 1.721, -14.982], [-9.319, 1.702, -14.855], [-9.262, -1.891, -14.755], [-4.006, 3.446, -14.667], [-11.323, -0.129, -14.562], [-4.023, -0.006, -14.623], [-11.338, 3.56, -14.494], [-6.59, 3.408, -13.489], [-6.654, 0.062, -13.416], [-13.988, -0.119, -13.347], [-14.043, 3.542, -13.309], [-4.152, 5.348, -12.726], [-8.392, 1.771, -12.614], [-1.263, 5.34, -12.596], [-8.085, -1.913, -12.523], [-1.262, 1.709, -12.646], [-12.787, 1.699, -12.076], [-12.944, -1.9, -11.904], [-5.437, 1.706, -11.91], [-10.657, 4.062, -11.757], [-3.091, 1.61, -10.847], [-5.622, 4.38, -10.726], [-14.432, 1.046, -10.197], [-10.44, 3.68, -9.196], [-8.391, 0.061, -9.088], [-2.044, 3.457, -9.15], [-4.096, 0.006, -9.0], [-0.047, 7.006, -8.989], [-12.615, -0.028, -8.696], [-6.282, 3.734, -8.511], [-8.481, 2.353, -8.12], [-10.352, -1.166, -8.11], [-12.406, 2.459, -8.04], [-4.218, 2.342, -7.966], [-6.412, -0.911, -7.999], [-0.0, 2.145, -8.014], [-2.14, 5.965, -8.011], [-14.596, -1.204, -5.5], [-10.426, -1.204, -5.5], [-12.511, 2.408, -5.5], [-6.256, -1.204, -5.5], [-8.341, 2.408, -5.5], [-2.085, 6.019, -5.5], [-4.17, 2.408, -5.5], [-12.511, 0.0, -4.666], [-8.341, 0.0, -4.666], [-10.426, 3.612, -4.666], [-4.17, 0.0, -4.666], [-6.256, 3.612, -4.666], [0.0, 0.0, -4.666], [-2.085, 3.612, -4.666], [-12.511, 0.0, -2.112], [-8.341, 0.0, -2.112], [-10.426, 3.612, -2.112], [-4.17, 0.0, -2.112], [-6.256, 3.612, -2.112], [0.0, 0.0, -2.112], [-2.085, 3.612, -2.112], [-14.596, -1.204, -1.277], [-10.426, -1.204, -1.277], [-12.511, 2.408, -1.277], [-6.256, -1.204, -1.277], [-8.341, 2.408, -1.277], [-2.085, 6.019, -1.277], [-4.17, 2.408, -1.277], [-14.596, -1.204, 1.277], [-10.426, -1.204, 1.277], [-12.511, 2.408, 1.277], [-6.256, -1.204, 1.277], [-8.341, 2.408, 1.277], [-2.085, 6.019, 1.277], [-4.17, 2.408, 1.277], [-12.511, 0.0, 2.112], [-8.341, 0.0, 2.112], [-10.426, 3.612, 2.112], [-4.17, 0.0, 2.112], [-6.256, 3.612, 2.112], [0.0, 0.0, 2.112], [-2.085, 3.612, 2.112], [-12.511, 0.0, 4.666], [-8.341, 0.0, 4.666], [-10.426, 3.612, 4.666], [-4.17, 0.0, 4.666], [-6.256, 3.612, 4.666], [0.0, 0.0, 4.666], [-2.085, 3.612, 4.666], [-14.596, -1.204, 5.5], [-10.426, -1.204, 5.5], [-12.511, 2.408, 5.5], [-6.256, -1.204, 5.5], [-8.341, 2.408, 5.5], [-2.085, 6.019, 5.5], [-4.17, 2.408, 5.5], [-6.175, -1.312, 7.962], [-12.48, 2.471, 8.002], [-0.112, 2.423, 8.034], [-8.336, 2.335, 8.07], [-4.064, 2.421, 8.107], [-2.08, 6.106, 8.169], [-12.66, 0.06, 8.603], [-10.367, -1.188, 8.6], [-10.383, 3.484, 8.931], [-4.233, 0.035, 8.95], [-6.227, 3.521, 8.811], [-14.564, -3.538, 8.978], [-2.083, 3.727, 9.038], [-7.987, 0.028, 9.026], [-6.054, 0.434, 10.944], [-12.828, -3.09, 11.028], [-12.767, 0.407, 11.158], [-10.932, -1.335, 11.267], [-5.874, 4.036, 11.253], [-9.044, 4.072, 11.545], [-9.085, 0.467, 11.617], [-1.3, 4.053, 11.598], [-1.292, 0.438, 11.616], [-7.178, -1.348, 12.413], [-7.152, 2.23, 12.424], [-14.174, 2.268, 12.458], [-14.218, -1.374, 12.47], [-4.47, 5.866, 13.605], [-4.467, 2.228, 13.613], [-11.74, 2.252, 13.747], [-11.737, -1.376, 13.774], [-2.44, 4.046, 13.825], [-2.416, 0.437, 13.827], [-9.713, 4.051, 13.971], [-9.72, 0.435, 14.032], [-5.924, 0.436, 15.041], [-5.899, 4.052, 15.07], [-13.22, 0.455, 15.143], [-13.23, -3.19, 15.141], [-0.835, 5.85, 15.094], [-0.832, 2.251, 15.102], [-8.105, -1.377, 15.167], [-8.097, 2.256, 15.167], [-10.778, 2.257, 16.343], [-3.487, 5.856, 16.255], [-10.775, -1.383, 16.351], [-3.49, 2.242, 16.257], [-13.448, 2.246, 17.247], [-6.135, -1.362, 17.189], [-13.448, -1.368, 17.232], [-6.137, 2.239, 17.188], [-1.026, 4.051, 17.35], [-8.299, 4.051, 17.405], [-1.03, 0.438, 17.352], [-8.308, 0.437, 17.399], [-11.959, 0.437, 18.663], [-4.66, 4.05, 18.617], [-11.958, 4.052, 18.665], [-4.655, 0.438, 18.621], [-2.468, 5.856, 18.838], [-9.756, -1.366, 18.887], [-2.466, 2.248, 18.838], [-9.757, 2.246, 18.883], [-14.419, 2.241, 19.824], [-7.1, -1.369, 19.802], [-14.417, -1.369, 19.818], [-7.101, 2.24, 19.802], [-11.744, 2.246, 20.797], [-4.432, 5.858, 20.765], [-11.744, -1.364, 20.798], [-4.433, 2.247, 20.764], [-2.264, 4.051, 20.992], [-9.568, 4.051, 21.021], [-2.263, 0.44, 20.993], [-9.569, 0.44, 21.02], [-13.219, 0.441, 22.21], [-5.906, 4.052, 22.179], [-13.218, -3.172, 22.209], [-5.906, 0.439, 22.179], [-0.798, 5.858, 22.427], [-8.084, -1.364, 22.413], [-0.796, 2.249, 22.426], [-8.083, 2.246, 22.414], [-10.766, 2.243, 23.393], [-3.458, 5.856, 23.387], [-10.763, -1.365, 23.392], [-3.457, 2.245, 23.383], [-13.42, 2.249, 24.359], [-6.11, -1.365, 24.321], [-13.415, -1.366, 24.351], [-6.106, 2.245, 24.315], [-1.004, 4.055, 24.574], [-8.303, 4.052, 24.547], [-1.008, 0.44, 24.568], [-8.302, 0.44, 24.551], [-11.979, 0.442, 25.826], [-4.648, 4.053, 25.787], [-11.965, 4.052, 25.826], [-4.658, 0.438, 25.795], [-2.481, 5.859, 26.006], [-9.792, -1.367, 25.978], [-2.484, 2.249, 25.996], [-9.793, 2.252, 25.978], [-14.428, 2.283, 26.944], [-7.126, -1.391, 26.877], [-14.428, -1.398, 26.92], [-7.12, 2.262, 26.862]]}, "structure_relaxed_in_r2scan": {"lattice_angstrom": [[0.0, 7.223, 0.0], [-14.596, -3.612, 0.0], [-4.045, -1.271, 44.177]], "species": ["Ge", "Ge", "Ge", "Ge", "Hf", "Hf", "Hf", "Hf", "Hf", "Hf", "Hf", "Hf", "Ge", "Ge", "Ge", "Ge", "Hf", "Hf", "Hf", "Hf", "Cd", "S", "S", "S", "S", "S", "S", "S", "Cd", "Cd", "Cd", "Cd", "S", "S", "S", "S", "S", "S", "S", "Cd", "Cd", "Cd", "Cd", "Cd", "Cd", "Cd", "S", "S", "S", "S", "S", "S", "S", "Cd", "Cd", "Cd", "Cd", "Cd", "Cd", "Cd", "S", "S", "S", "S", "S", "S", "S", "Cd", "Cd", "Cd", "Cd", "Cd", "Cd", "Cd", "S", "S", "S", "S", "S", "S", "S", "Cd", "Cd", "Cd", "Cd", "Cd", "Cd", "Cd", "S", "S", "S", "S", "S", "S", "S", "Cd", "Cd", "Cd", "Cd", "Cd", "Cd", "Cd", "S", "S", "S", "S", "S", "S", "Cd", "S", "Cd", "Cd", "Cd", "Cd", "Cd", "Cd", "S", "S", "S", "Hf", "S", "S", "S", "S", "S", "Hf", "Hf", "Hf", "Hf", "Ge", "Ge", "Ge", "Ge", "Hf", "Hf", "Hf", "Hf", "Hf", "Hf", "Hf", "Hf", "Ge", "Ge", "Ge", "Ge", "Hf", "Hf", "Hf", "Hf", "Ge", "Ge", "Ge", "Ge", "Hf", "Hf", "Hf", "Hf", "Hf", "Hf", "Hf", "Hf", "Ge", "Ge", "Ge", "Ge", "Hf", "Hf", "Hf", "Hf", "Ge", "Ge", "Ge", "Ge", "Hf", "Hf", "Hf", "Hf", "Hf", "Hf", "Hf", "Hf", "Ge", "Ge", "Ge", "Ge", "Hf", "Hf", "Hf", "Hf", "Ge", "Ge", "Ge", "Ge", "Hf", "Hf", "Hf", "Hf", "Hf", "Hf", "Hf", "Hf", "Ge", "Ge", "Ge", "Ge", "Hf", "Hf", "Hf", "Hf"], "cartesian_positions_angstrom": [[-7.695, 3.515, -16.13], [-7.696, -0.102, -16.123], [-0.363, -0.109, -16.147], [-0.362, 3.531, -16.153], [-5.517, 1.708, -16.042], [-12.791, -1.892, -16.013], [-12.737, 1.71, -16.002], [-5.468, 5.323, -16.042], [-1.996, 5.316, -14.986], [-1.966, 1.715, -15.006], [-9.347, 1.694, -14.891], [-9.287, -1.898, -14.836], [-4.015, 3.447, -14.662], [-11.323, -0.138, -14.59], [-4.038, -0.011, -14.622], [-11.339, 3.543, -14.567], [-6.586, 3.37, -13.485], [-6.643, 0.047, -13.427], [-13.953, -0.143, -13.356], [-14.041, 3.56, -13.317], [-4.143, 5.35, -12.748], [-8.412, 1.745, -12.661], [-1.238, 5.33, -12.64], [-8.113, -1.945, -12.62], [-1.262, 1.713, -12.665], [-12.748, 1.703, -12.136], [-12.948, -1.916, -11.861], [-5.526, 1.715, -11.817], [-10.688, 4.029, -11.819], [-3.137, 1.588, -10.934], [-5.612, 4.452, -10.722], [-14.379, 1.074, -10.272], [-10.436, 3.68, -9.187], [-8.375, 0.067, -9.069], [-2.039, 3.454, -9.157], [-4.069, 0.028, -8.985], [-0.046, 6.993, -8.949], [-12.613, -0.013, -8.682], [-6.264, 3.754, -8.494], [-8.462, 2.381, -8.145], [-10.359, -1.168, -8.137], [-12.394, 2.47, -8.045], [-4.18, 2.379, -7.98], [-6.371, -0.899, -8.013], [-0.011, 2.164, -8.042], [-2.137, 5.919, -8.027], [-14.596, -1.204, -5.5], [-10.426, -1.204, -5.5], [-12.511, 2.408, -5.5], [-6.256, -1.204, -5.5], [-8.341, 2.408, -5.5], [-2.085, 6.019, -5.5], [-4.17, 2.408, -5.5], [-12.511, 0.0, -4.666], [-8.341, 0.0, -4.666], [-10.426, 3.612, -4.666], [-4.17, 0.0, -4.666], [-6.256, 3.612, -4.666], [0.0, 0.0, -4.666], [-2.085, 3.612, -4.666], [-12.511, 0.0, -2.112], [-8.341, 0.0, -2.112], [-10.426, 3.612, -2.112], [-4.17, 0.0, -2.112], [-6.256, 3.612, -2.112], [0.0, 0.0, -2.112], [-2.085, 3.612, -2.112], [-14.596, -1.204, -1.277], [-10.426, -1.204, -1.277], [-12.511, 2.408, -1.277], [-6.256, -1.204, -1.277], [-8.341, 2.408, -1.277], [-2.085, 6.019, -1.277], [-4.17, 2.408, -1.277], [-14.596, -1.204, 1.277], [-10.426, -1.204, 1.277], [-12.511, 2.408, 1.277], [-6.256, -1.204, 1.277], [-8.341, 2.408, 1.277], [-2.085, 6.019, 1.277], [-4.17, 2.408, 1.277], [-12.511, 0.0, 2.112], [-8.341, 0.0, 2.112], [-10.426, 3.612, 2.112], [-4.17, 0.0, 2.112], [-6.256, 3.612, 2.112], [0.0, 0.0, 2.112], [-2.085, 3.612, 2.112], [-12.511, 0.0, 4.666], [-8.341, 0.0, 4.666], [-10.426, 3.612, 4.666], [-4.17, 0.0, 4.666], [-6.256, 3.612, 4.666], [0.0, 0.0, 4.666], [-2.085, 3.612, 4.666], [-14.596, -1.204, 5.5], [-10.426, -1.204, 5.5], [-12.511, 2.408, 5.5], [-6.256, -1.204, 5.5], [-8.341, 2.408, 5.5], [-2.085, 6.019, 5.5], [-4.17, 2.408, 5.5], [-6.167, -1.296, 7.945], [-12.499, 2.466, 7.972], [-0.152, 2.428, 8.009], [-8.354, 2.366, 8.055], [-4.08, 2.428, 8.099], [-2.099, 6.118, 8.16], [-12.676, 0.042, 8.598], [-10.361, -1.159, 8.434], [-10.415, 3.54, 8.888], [-4.24, 0.049, 9.029], [-6.246, 3.55, 8.842], [-14.571, -3.53, 9.0], [-2.11, 3.742, 9.068], [-8.013, 0.034, 9.019], [-6.087, 0.412, 10.919], [-12.837, -3.077, 10.984], [-12.759, 0.409, 11.107], [-10.883, -1.327, 11.31], [-5.874, 4.027, 11.268], [-9.057, 4.079, 11.549], [-9.075, 0.469, 11.642], [-1.29, 4.053, 11.606], [-1.288, 0.43, 11.641], [-7.215, -1.355, 12.406], [-7.216, 2.224, 12.421], [-14.127, 2.272, 12.409], [-14.151, -1.375, 12.416], [-4.418, 5.864, 13.598], [-4.419, 2.218, 13.595], [-11.708, 2.244, 13.74], [-11.713, -1.376, 13.766], [-2.44, 4.034, 13.816], [-2.407, 0.444, 13.844], [-9.693, 4.043, 13.992], [-9.693, 0.437, 14.049], [-5.895, 0.44, 14.977], [-5.876, 4.052, 14.982], [-13.168, 0.454, 15.121], [-13.173, -3.198, 15.133], [-0.802, 5.842, 15.094], [-0.794, 2.25, 15.12], [-8.081, -1.38, 15.199], [-8.074, 2.251, 15.202], [-10.763, 2.26, 16.352], [-3.476, 5.856, 16.266], [-10.772, -1.384, 16.344], [-3.473, 2.244, 16.271], [-13.461, 2.243, 17.23], [-6.154, -1.364, 17.152], [-13.473, -1.366, 17.207], [-6.157, 2.242, 17.149], [-1.057, 4.053, 17.35], [-8.323, 4.048, 17.412], [-1.059, 0.432, 17.343], [-8.326, 0.439, 17.407], [-11.976, 0.435, 18.636], [-4.681, 4.048, 18.585], [-11.978, 4.051, 18.641], [-4.676, 0.44, 18.588], [-2.48, 5.857, 18.854], [-9.768, -1.366, 18.898], [-2.479, 2.243, 18.853], [-9.768, 2.244, 18.903], [-14.415, 2.246, 19.823], [-7.102, -1.364, 19.8], [-14.412, -1.368, 19.816], [-7.099, 2.242, 19.802], [-11.72, 2.243, 20.782], [-4.418, 5.856, 20.751], [-11.719, -1.367, 20.782], [-4.416, 2.245, 20.751], [-2.237, 4.051, 21.006], [-9.54, 4.052, 21.045], [-2.241, 0.439, 21.01], [-9.54, 0.438, 21.045], [-13.192, 0.439, 22.194], [-5.889, 4.051, 22.169], [-13.191, -3.173, 22.192], [-5.887, 0.44, 22.17], [-0.776, 5.855, 22.446], [-8.06, -1.366, 22.44], [-0.774, 2.244, 22.444], [-8.063, 2.242, 22.44], [-10.76, 2.244, 23.402], [-3.456, 5.856, 23.396], [-10.757, -1.365, 23.401], [-3.456, 2.247, 23.396], [-13.429, 2.247, 24.348], [-6.127, -1.364, 24.324], [-13.427, -1.367, 24.343], [-6.122, 2.244, 24.321], [-1.027, 4.052, 24.599], [-8.326, 4.052, 24.587], [-1.032, 0.436, 24.6], [-8.33, 0.436, 24.596], [-12.0, 0.44, 25.836], [-4.675, 4.052, 25.798], [-11.992, 4.048, 25.836], [-4.685, 0.439, 25.818], [-2.507, 5.854, 26.034], [-9.817, -1.374, 26.017], [-2.505, 2.249, 26.025], [-9.812, 2.253, 26.016], [-14.423, 2.27, 26.934], [-7.127, -1.401, 26.903], [-14.422, -1.388, 26.918], [-7.125, 2.281, 26.884]]}}], "notes_on_the_results": {"notes": ["in cells 1, 2 and 3 the two interfaces together are rich in the semiconductor's anions, as the search could choose among a face's endings and add atoms; a real contact with fewer to draw on could have another barrier", "at electron barriers under 0.18 eV the Fermi level is inside r²SCAN's own conduction band, whose electrons may hold the barrier up", "a negative interface energy may mean that the two crystals gain by reacting, or may come from where a free chemical potential was put in its range. The barrier is that of the arrangements found, and another search could give a different one", "the search could add or remove atoms at the chemical potentials given, as if from a reservoir, and the interface energy includes what that gained; had the two crystals been their only source, with pure elements left over, the same cells would give 0.71 J/m², or less if those elements reacted in turn", "the calculated gap is 0.2 to 0.4 eV narrower than the measured one"]}, "run_times": ["structure search with the learned potential PET-MAD, 3 runs (106 to 209 atoms): 424 to 1,388 s each on 16 vCPUs (AMD EPYC, Intel Xeon).", "r²SCAN relaxation in our DFT code, 2 runs (106 to 141 atoms): 141 to 265 s each on 16 vCPUs (AMD EPYC, Intel Xeon).", "r²SCAN single point in our DFT code (106 atoms): 513 s on 16 vCPUs (AMD EPYC).", "r²SCAN single point in our DFT code (141 atoms): 452 s on 16 vCPUs (Intel Xeon).", "r²SCAN relaxation in our DFT code (209 atoms): 861 s on 60 vCPUs (Intel Xeon).", "r²SCAN single point in our DFT code (209 atoms): 357 s on 60 vCPUs (AMD EPYC)."]}